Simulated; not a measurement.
{"formula": "ZnFe2O4", "space_group": "Fd-3m", "property": "the optical frequencies, with the atoms that move in each", "method": {"name": "lattice dynamics at Γ, starting from the crystal as relaxed in r²SCAN+U (U = 2.5 eV on Fe)", "program": "our DFT code", "run_in": "r²SCAN+U", "as_run": ["Our DFT code calculated the vibrations at Γ from displacements in r²SCAN+U, for the relaxed crystal, in its magnetic order and averaged over that order's domains."], "in_general": "The harmonic frequencies at the zone centre of the primitive cell are calculated in the ground state's own method and magnetic order, for a metal or an insulator. They leave out the longitudinal shift, anharmonicity and the rest of the zone, so they can't show that a crystal is stable. Against 15 or more crystals' measurements, r²SCAN's and HSE06's highest frequency was typically 2 or 3% off, more if soft. Our DFT code gives the force constants, or VASP the forces on displaced atoms, from which our own scripts take them. The scripts impose the crystal's symmetry and the acoustic sum rule, and find the modes."}, "structure": {"origin_choice": 2, "cell": {"a": 8.449}, "sites": [["Zn", "8a", 0.125, 0.125, 0.125], ["Fe", "16d", 0.5, 0.5, 0.5], ["O", "32e", 0.26, 0.26, 0.26]], "relaxed_in": "r²SCAN+U (U = 2.5 eV on Fe)", "starting_structure": "a measured one from the Crystallography Open Database"}, "values": {"lowest_optical_vibration_at_Γ_in_cm⁻¹": 125, "highest_vibration_at_Γ_without_the_longitudinal_shift_in_cm⁻¹": 662}, "notes_on_the_results": {"notes": ["Our DFT code calculated the vibrations at Γ from displacements in r²SCAN+U, for the relaxed crystal, in its magnetic order and averaged over that order's domains.", "Optical vibrations at Γ in cm⁻¹, each with the element that has the largest share of its kinetic energy: 125 (×3, 92% Fe), 168 (×3, 53% Zn), 176 (×3, 95% Zn), 217 (×2, 99% Fe), 319 (×3, 56% Fe), 331 (×3, 100% O), 357 (×3, 49% O), 357 (×2, 100% O), 370 (×3, 92% O), 419 (95% Fe), 448 (×3, 95% O), 484 (×2, 99% O), 523 (×3, 84% O), 573 (×3, 99% O), 638 (95% O), 662 (100% O). In a polar crystal these are the transverse frequencies.", "Each element's frequency in cm⁻¹, if one of its atoms moved in every primitive cell, all in step, with the other atoms held, as a root mean square over sites and directions: Zn 199, Fe 268 and O 447. The root mean square of all the frequencies at Γ, with the three acoustic ones as zero, is 375 cm⁻¹."]}, "run_times": {"this_calculation": ["Our DFT code, r²SCAN+U finite-difference Γ-point phonons with their ground state (28 atoms, 64 k-points, spin-polarised): 16 min on 16 vCPUs (Intel Xeon)."]}}